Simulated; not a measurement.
{"formula": "Zn2Fe3VO8", "space_group": "C2/m", "property": "surface energy and band edges", "of": {"face": "(1 0 0)", "terminations": ["Zn, with Fe2O4 at 1.05 Å beneath it as cut", "FeVO4, with Zn at 1.07 Å beneath it as cut"]}, "method": {"name": "r²SCAN+U (U = 2.5 eV on Fe and 1 eV on V) on a slab", "program": "dft", "known_error": "Magnets with a gap are untested, and on ten faces of other crystals ionisation energies were on average 0.8 eV too low in r²SCAN and 0.4 eV off in HSE06, and up to 1.7 and 1.1 too low. No slab in those tests had a U."}, "notes": ["The slab was started in the crystal's magnetic order, and no other was tried at the face.", "The moments are sizes, for each element's outermost atoms, however deep those lie. Each is within a sphere whose radius is about 0.4 of its atom's shortest bond, so a change in that bond at the face changes the value by that alone.", "The cut breaks 8.5 Fe–O (2.02 to 2.05 Å), 5.6 Zn–O (1.98 Å) and 2.8 V–O (2.05 Å) bonds per nm², for the two new faces together.", "The slab's two sides differ, so its energy and stress are their means, and any pair of numbers is in the order of the terminations.", "The slab is bare and stoichiometric. A learned potential (PET-OMat) chose its cut and starting positions, from which r²SCAN+U relaxed it, with its middle held. A reconstruction may have been missed.", "The remaining notes are on the crystal's structure and ground state.", "In our tests on oxides, the gap in r²SCAN with a U missed measured ones by 0.5 eV on average, and was about as often too wide as too narrow.", "r²SCAN+U can choose the wrong magnetic order, or give one to a crystal that really has none.", "With a U, an order of the d orbitals can distort a crystal far more than it really does."], "caution": "Some of these results are doubtful; see the notes after them.", "values": {"mean_surface_energy_J_per_m2": 1.27, "ionisation_energy_eV": [4.17, 5.19], "electron_affinity_eV": [3.36, 4.38], "mean_tensile_surface_stress_averaged_over_directions_N_per_m": 0.3, "outer_atoms_move_out_from_slab_middle_A": [{"Zn": -0.71}, {"O": -0.05, "V": -0.22, "Fe": -0.13}], "moment_within_spheres_of_topmost_atoms_μB": [{"Fe": 3.85, "V": 1.45}, {"Fe": 3.87, "V": 0.75}], "their_moment_within_spheres_in_the_crystal_μB": [{"Fe": 3.99, "V": 1.48}, {"Fe": 4.0, "V": 1.48}]}, "structure": {"cell": {"a": 10.323, "b": 5.95, "c": 5.955, "beta": 124.81}, "sites": [["Zn", "4i", 0.3736, 0, 0.1227], ["Fe", "2a", 0, 0, 0], ["Fe", "4f", 0.25, 0.25, 0.5], ["V", "2c", 0, 0, 0.5], ["O", "4i", 0.238, 0, 0.2571], ["O", "4i", 0.2421, 0, 0.7215], ["O", "8j", 0.0087, 0.2288, 0.2628]], "relaxed_in": "r²SCAN+U (U = 2.5 eV on Fe and 1 eV on V)", "starting_structure": "a guess, made by putting other elements into another crystal's structure, and relaxing or resizing it with learned potentials", "slab": {"atoms": 140, "thickness_A": 21.2, "surface_cell": {"a": 5.95, "b": 11.91, "gamma": 90.0}}}, "ground_state": {"method": "r²SCAN+U", "program": "dft", "energy_above_hull_meV_per_atom": 0, "magnetic_order": "antiferromagnetic", "kind_of_order_is_decided_in_this_method": false}, "notes_on_the_results": {"notes": ["Those differ slightly, which adds to the error of any difference between the runs, and can by itself fail a check.", "A calculation of the band edges in HSE06 failed.", "The surface stress isn't converged with thickness: a thinner slab gives 0.5 N/m.", "In the slab's middle, the orbitals that have a U started from the crystal's own filling. Near its faces they went on from a thinner slab's, which had started from that too. The free atoms were slightly shaken. Some or all of the outer Fe and V ions ended in another filling than the crystal's. The outer ions' other fillings weren't searched, and one may lie lower.", "Another cut of this face, which the learned potential puts about as low or lower, wasn't calculated to the end or failed a check.", "The remaining notes are on the crystal's structure and ground state.", "The crystal's structure is within 0.1 Å of space group R-3m.", "The crystal's relaxation began in space group R-3m with 14 atoms in the primitive cell, and didn't keep that symmetry.", "The magnetic order is undecided, since the lowest states are too close to rank with confidence.", "The gap depends on the order: in r²SCAN+U and on the same k-points, another state, with a net moment of 13.0 μB per formula unit, has a gap that is 0.40 eV narrower."]}, "run_times": {"this_property": ["The learned potential PET-OMat, first guess at the structure, which DFT may not use (28 atoms): 9 s on 4 vCPUs (AMD EPYC).", "The learned potential PET-OMat, screening and relaxations of candidate slabs, 4 runs: from 80 s (at most 96 atoms, 1 face) to 7.9 min (at most 200 atoms, 6 faces) on 16 vCPUs (AMD EPYC), summing to 18 min.", "r²SCAN+U single point, 14 runs (spin-polarised): from 34 s (28 atoms, 105 k-points) to 46 min (140 atoms, 15 k-points, cell with vacuum) on 16 vCPUs, summing to 2.5 h.", "r²SCAN+U single point (140 atoms, 60 k-points, spin-polarised, cell with vacuum): 2.4 h on 32 vCPUs (Intel Xeon).", "r²SCAN+U relaxation in a fixed cell, 10 runs (spin-polarised): from 2.2 min (28 atoms, 120 k-points, 6 steps) to 53 min (84 atoms, 49 k-points, cell with vacuum, 9 steps) on 16 vCPUs, summing to 2.0 h.", "r²SCAN+U single point with band energies, 2 runs (spin-polarised): 19 s (28 atoms, 64 k-points, bands at 1 k-point) and 13 min (140 atoms, 15 k-points, bands at 22 k-points, cell with vacuum) on 16 vCPUs (AMD EPYC).", "r²SCAN+U single point with band energies (28 atoms, 24 k-points, bands at 1 k-point, spin-polarised): 30 s on 4 vCPUs (AMD EPYC).", "HSE06 single point with band energies (28 atoms, 24 k-points, bands at 2 k-points, spin-polarised): 1.7 min on 16 vCPUs (AMD EPYC).", "HSE06 single point, with its SCF unconverged, 2 runs (84 atoms, 6 k-points, spin-polarised, cell with vacuum): 52 to 64 min each on 32 vCPUs (Intel Xeon).", "HSE06 single point, with its SCF unconverged (56 atoms, 16 k-points, spin-polarised, cell with vacuum): 42 min on 16 vCPUs (Intel Xeon).", "r²SCAN+U single point, 2 runs (spin-polarised, cell with vacuum): 2.1 h (140 atoms, 15 k-points) and 4.4 h (84 atoms, 100 k-points) on 32 vCPUs.", "r²SCAN+U single point (84 atoms, 25 k-points, spin-polarised, cell with vacuum): 3.7 h on 16 vCPUs (Intel Xeon).", "r²SCAN+U single point, out of memory, 3 runs (spin-polarised, cell with vacuum): from 13 s (84 atoms, 25 k-points) to 2.4 min (140 atoms, 50 k-points) on 32 vCPUs (Intel Xeon), summing to 3.0 min.", "r²SCAN+U single point, with its SCF unconverged (84 atoms, 25 k-points, spin-polarised, cell with vacuum): 3.4 h on 16 vCPUs (AMD EPYC).", "r²SCAN+U single point, with its SCF unconverged (84 atoms, 100 k-points, spin-polarised, cell with vacuum): 9.4 h on 32 vCPUs (Intel Xeon).", "HSE06 single point, unfinished (56 atoms, 16 k-points, spin-polarised, cell with vacuum): 20 h on 16 vCPUs (Intel Xeon).", "Together these used 1170 vCPU-hours.", "These runs were for 5 cuts of its faces together."]}}